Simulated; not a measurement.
{"formula": "Ca2AlTiSi2O9F", "space_group": "P1", "property": "effective masses", "method": {"name": "r²SCAN without spin–orbit coupling or phonons, as the bare bands' conductivity masses, averaged over each edge's carriers at 300 K", "program": "The DFT code and BoltzTraP2 26.3.1"}, "notes": ["A carrier's mass is the harmonic mean over directions.", "The distance to the next band is the least at one k-point, among the states within 0.1 eV of the edge.", "Values are capped at 50 mₑ. A heavier mass is only rough, and the interpolation's noise can make it far too light.", "Coordinates of k are in the reciprocal axes of the conventional cell.", "The remaining notes are on the crystal's structure and ground state.", "In a wide-gap oxide of Ti, V, Nb, Ta, Mo or W, the gap in r²SCAN is typically 0 to 15% below the measured edge of absorption, by our tests."], "caution": "Some of these results are doubtful; see the notes after them.", "values": {"electron_mass_mₑ": 4.3, "electron_masses_by_direction_mₑ": {"along b": 1.5, "at 22° from the normal to the bc plane": "over 50", "at 7° from [10−1]": "over 50"}, "electron_density_of_states_mass_mₑ": 10, "effective_density_of_conduction_states_at_300_K_per_cm3": 7.9e+20, "conduction_bottom_at": "zone-boundary point k = (0.5, 0, 0)", "distance_to_the_next_conduction_band_eV": 0.36, "hole_mass_mₑ": 5.2, "hole_masses_by_direction_mₑ": {"at 18° from [1−10]": 3.9, "at 24° from [111]": 4.6, "at 11° from [01−1]": 9.5}, "hole_density_of_states_mass_mₑ": 9.0, "effective_density_of_valence_states_at_300_K_per_cm3": 6.7e+20, "valence_top_at": "Γ", "distance_to_the_next_valence_band_eV": 0.04}, "structure": {"cell": {"a": 5.358, "b": 5.423, "c": 7.043, "alpha": 104.78, "beta": 104.12, "gamma": 105.8}, "sites": [["Ca", "1a", 0, 0, 0], ["Ca", "1a", 0.3387, 0.6746, 0.5297], ["Al", "1a", 0.6697, 0.3357, 0.7703], ["Ti", "1a", 0.6754, 0.3291, 0.2452], ["Si", "1a", 0.3473, 0.6474, 0.0104], ["Si", "1a", 0.9886, 0.0255, 0.5226], ["O", "1a", 0.0405, 0.5762, 0.8498], ["O", "1a", 0.2966, 0.0979, 0.6802], ["O", "1a", 0.3574, 0.4466, 0.1506], ["O", "1a", 0.4187, 0.9559, 0.1724], ["O", "1a", 0.5619, 0.6423, 0.8804], ["O", "1a", 0.7423, 0.2687, 0.0132], ["O", "1a", 0.772, 0.0322, 0.6495], ["O", "1a", 0.9148, 0.7136, 0.3686], ["O", "1a", 0.983, 0.2259, 0.3832], ["F", "1a", 0.5948, 0.4032, 0.5255]], "relaxed_in": "r²SCAN", "starting_structure": "a calculated one from the Materials Project"}, "ground_state": {"method": "r²SCAN", "program": "dft", "energy_above_hull_meV_per_atom": 0, "magnetic_order": "none"}, "notes_on_the_results": {"notes": ["Electrons, whose edge lies at the zone-boundary point k = (0.5, 0, 0): 1.46 mₑ along b, 93 at 22° from the normal to the bc plane and 230 at 7° from [10−1], with a harmonic mean of 4.27. Their density-of-states mass, with all bands and valleys, is 10.0 mₑ. At the edge's own wavevector, the next band lies 0.46 eV higher. Among the states within 0.1 eV of the edge, that vertical distance falls to about 0.36 eV.", "The remaining notes are on the crystal's structure and ground state.", "Learned potentials relaxed some other structures of this formula and put them higher, and DFT didn't calculate them, so one may still be lower."], "on_the_method": {"known_error": "We have no test on bands as narrow as its electrons' and holes', whose masses depend strongly on the functional, and whose real carriers often hop as small polarons."}}, "run_times": {"this_property": ["r²SCAN single point with band energies, 4 runs (16 atoms, 60 k-points): from 18 s (bands at 308 k-points) to 29 s (bands at 320 k-points) on 16 vCPUs (AMD EPYC), summing to 91 s.", "BoltzTraP2, band interpolation and Boltzmann transport (16 atoms, 6 bands, 438 irreducible k-points): 7 s on 4 vCPUs (AMD EPYC).", "Together these used 25 vCPU-minutes."]}}